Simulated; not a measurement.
{"formula": "CdSiP2", "space_group": "I-42d", "property": "the elastic constants, and the bulk, shear and Young's moduli", "method": {"name": "small strains, starting from the crystal as relaxed in OFR2", "program": "VASP 6.6.1", "run_in": "OFR2", "as_run": ["VASP strained the relaxed crystal, in OFR2."], "in_general": "The cell is strained slightly along each independent direction, its atoms are relaxed, and the elastic constants are read from the stresses, in the ground state's own method and magnetic order. The moduli are Hill's means for a dense polycrystal at 0 K. They say how a perfect crystal gives at first, and nothing of when it yields or breaks. Our DFT code, VASP or ABINIT gives the forces and stresses, and our own scripts fit the constants to them. Outside our DFT code they also relax the atoms, and they correct VASP's stress for its cutoff."}, "notes": ["VASP strained the relaxed crystal, in OFR2."], "structure": {"cell": {"a": 5.666, "c": 10.479}, "sites": [["Cd", "4a", 0, 0, 0], ["Si", "4b", 0, 0, 0.5], ["P", "8d", 0.2941, 0.25, 0.125]], "relaxed_in": "OFR2", "starting_structure": "a calculated one from the Open Quantum Materials Database"}, "values": {"bulk_modulus_in_GPa": 82, "shear_modulus_in_GPa": 40, "Young's_modulus_in_GPa": 104}, "notes_on_the_results": {"notes": ["Elastic constants in GPa (atoms relaxed under strains of about 1%, x along a and y in the plane of a and b): C₁₁ = 124, C₁₂ = 60.1, C₁₃ = 66.5, C₃₃ = 108, C₄₄ = 54.6, C₆₆ = 52.3.", "A polycrystal, by Hill's mean: bulk modulus 82.3 GPa, shear modulus 40.4 GPa, Young's modulus 104 GPa, Poisson's ratio 0.29."]}, "run_times": {"this_calculation": ["The learned potential PET-OMat, finite-difference Hessian to precondition DFT's relaxation, 5 runs (8 atoms): 7 to 14 s each on 4 vCPUs (AMD EPYC), summing to 56 s.", "VASP, OFR2 relaxation in a fixed cell for the elastic constants, 5 runs (8 atoms, 5×5×5 k-mesh): from 53 s (1 step) to 3.0 min (3 steps) on 16 vCPUs (AMD EPYC), summing to 11 min.", "Together these used 3.0 vCPU-hours."]}}